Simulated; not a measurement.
{"formula": "YRh6Sb4", "space_group": "P-6m2", "property": "Bader charges", "method": {"name": "r²SCAN, with Bader's analysis of the density", "program": "our DFT code", "known_error": "In our tests on over 100 crystals, our DFT code's and VASP's mean charges of an element differed by 0.01 e in the median, and by about 0.3 e at most, in perchlorates, where our DFT code's match a calculation with all the electrons."}, "notes": ["Sites are numbered by element in the order of the structure's list, and are given only where an element's atoms differ by 0.05 e or more.", "A Bader charge is not an oxidation state: in a salt it's usually smaller, and in an alloy it also counts how the atoms share the space.", "Our own script averages the atoms' charges, and gives any maximum of the density on a bond between two like atoms of a non-metal or metalloid to those atoms.", "Electrons between the atoms, as in an electride, count as an atom's unless the density has a maximum there.", "The values leave out spin–orbit coupling."], "structure": {"cell": {"a": 7.591, "c": 3.982}, "sites": [["Y", "1a", 0, 0, 0], ["Rh", "3j", 0.5346, 0.4654, 0], ["Rh", "3k", 0.1986, 0.8014, 0.5], ["Sb", "1c", "1/3", "2/3", 0], ["Sb", "3k", 0.8098, 0.1902, 0.5]], "relaxed_in": "r²SCAN", "starting_structure": "a calculated one, made by putting other elements into a structure from the Materials Project or the Crystallography Open Database and relaxing it with the learned potential PET-OMat"}, "values": {"mean_charges_e": {"Y": 1.77, "Rh": -0.5, "Sb": 0.31}, "charges_of_unlike_sites_e": {"Rh1": -0.39, "Rh2": -0.61, "Sb1": 0.56, "Sb2": 0.23}, "mean_basin_volumes_Å3": {"Y": 15.8, "Rh": 18.0, "Sb": 18.7}}, "ground_state": {"method": "r²SCAN", "program": "our DFT code", "energy_above_hull_meV_per_atom": 0, "magnetic_order": "none"}, "run_times": {"this_property": ["Our DFT code, r²SCAN single point with Bader charges (11 atoms, 637 k-points): 56 s on 4 vCPUs (AMD EPYC)."]}}